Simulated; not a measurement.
{"material": "Ti₃Au on 3C-SiC(001)", "family": "contacts to silicon carbide", "design": {"semiconductor": "3C-SiC", "face": "(001)", "contact": "Ti3Au"}, "name": "Ti₃Au on 3C-SiC(001)", "semiconductor": "3C-SiC", "semiconductor_face": "(001)", "contact": "Ti3Au", "contact_structure": "relaxed from COD 1510314", "contact_space_group": "Pm-3n", "spin": "none, so any magnetic order is left out", "terminating_element": null, "segregated_element": null, "method": "Periodic cells of alternating semiconductor and contact, each with two interfaces and its own orientation of the contact, which takes the strain. The learned potential PET-MAD chose each cell's endings and arrangement. Our DFT code then relaxed all but the semiconductor's middle in r²SCAN (PAW, 480 eV). A barrier joins r²SCAN's Fermi level to the bulk's HSE06 band edges through the electrostatic potential in that middle, with spin–orbit coupling in the valence edge. It and the interface energy are means of the cell's two interfaces. The interface energy is against the bulk semiconductor and the strained contact, whose strain energy is the learned potential's, at the chemical potentials given, which are in the middle of any range that is left free, and against the pure element for any added atoms. That with no reservoir has each cell at the potentials that favour it least, of those that the two crystals allow. A relaxation has settled once its forces are under 0.12 eV/Å and the next step promises under 0.03 eV, or once they are under 0.35 eV/Å and two steps have gained under 0.03 eV.", "check_against_measurements": {"summary": "This method failed its comparison with measurements on such contacts. Against 8 published barriers of cleanly laid or reacted contacts on bare 6H-SiC, it was 0.39 eV off (root mean square), and 0.18 eV too high on average. Seven more, on oxygen-covered 3C-SiC, were 0.71 eV too low. Over all 15, the difference between two contacts was 0.51 eV off, which is worse than the 0.41 eV of predicting none, and had the right sign in only 12 of 23 pairs that differ by 0.2 eV or more. Most compounds, and interface energies, are unchecked. The calculated gaps are 0.11 to 0.14 eV under the measured ones in Hara's thesis (Kyoto University). So these values are this method's, and aren't known to be a real contact's.", "properties": {}}, "notes": ["with one cell, the barrier is that of the arrangement found, and another search could give a different one", "every interface is clean and at 0 K; the search lets the outer 3 to 4 Å of each crystal mix, which for a reactive metal can take up most or all of the contact, as that may be only 11 Å thick", "the search is short and can miss the lowest arrangement, and the barriers have no image lowering or band bending", "the k-mesh is shifted to leave out the zone's centre, so states at a band's very edge aren't sampled; a negative barrier means that the Fermi level lies in the band, and its size is rough", "VASP supplied the band edges' small steps from the k-mesh to the true extrema, and the spin–orbit shift"], "electron_barrier_eV": 0.49, "hole_barrier_eV": 1.73, "hse06_band_gap_eV": 2.22, "interface_energy_J_per_m2": 1.53, "interface_energy_with_no_reservoir_J_per_m2": 1.8, "values_are": "means over the cells", "cells_without_a_result": 0, "barrier_standard_error_eV": 0.27, "barrier_standard_error_is": "from the 0.27 eV by which such a contact's cells usually scatter", "chemical_potentials_against_the_elements_eV": {"Si": -0.36, "C": -0.36, "Ti": -0.27, "Au": -0.8}, "cells": [{"contact_face": "(100)", "contact_strains_percent": [-4.2, -4.2], "area_angstrom2": 47.4, "formula": "C45Au12Si48Ti38", "electron_barrier_eV": 0.49, "hole_barrier_eV": 1.73, "interface_energy_J_per_m2": 1.53, "k_mesh": [4, 4, 1], "largest_force_eV_per_angstrom": 0.1, "relaxation_settled": true, "thickest_mixed_layer_angstrom": 0.0, "contact_atoms": 50, "contact_atoms_over_3.6_angstrom_from_the_semiconductors": 34, "structure_from_the_learned_potential": {"lattice_angstrom": [[3.079, 6.157, 0.0], [-6.157, 3.079, 0.0], [-1.714, -2.04, 37.427]], "species": ["Ti", "Ti", "Ti", "Au", "Ti", "Au", "Ti", "Ti", "Ti", "Ti", "Si", "Si", "Si", "Si", "C", "C", "C", "C", "C", "Si", "Si", "Si", "Si", "Si", "C", "C", "C", "C", "C", "Si", "Si", "Si", "Si", "Si", "C", "C", "C", "C", "C", "Si", "Si", "Si", "Si", "Si", "C", "C", "C", "C", "C", "Si", "Si", "Si", "Si", "Si", "C", "C", "C", "C", "C", "Si", "Si", "Si", "Si", "Si", "C", "C", "C", "C", "C", "Si", "Si", "Si", "Si", "Si", "C", "C", "C", "C", "C", "Si", "Si", "Si", "Si", "Si", "C", "C", "C", "C", "C", "Si", "Si", "Si", "Si", "Si", "C", "C", "C", "C", "C", "Si", "Si", "Si", "Si", "Ti", "Ti", "Ti", "Ti", "Au", "Ti", "Au", "Ti", "Ti", "Ti", "Ti", "Ti", "Ti", "Ti", "Au", "Au", "Ti", "Ti", "Au", "Au", "Ti", "Ti", "Ti", "Ti", "Ti", "Ti", "Ti", "Ti", "Ti", "Ti", "Au", "Au", "Ti", "Ti", "Au", "Au", "Ti", "Ti", "Ti", "Ti"], "cartesian_positions_angstrom": [[-2.72, 3.188, -13.96], [1.816, 4.819, -13.922], [-4.52, 5.181, -12.879], [-2.032, 8.578, -12.82], [-0.73, 1.375, -12.713], [-0.406, 4.063, -12.691], [-2.451, 5.881, -12.488], [0.033, 6.783, -12.4], [-2.984, 3.208, -11.126], [1.631, 4.565, -10.657], [-1.691, 7.608, -10.388], [-5.027, 4.71, -10.384], [-1.16, 4.748, -10.354], [-1.355, 1.4, -10.267], [-4.6, 3.099, -9.361], [-1.566, 3.103, -9.325], [1.5, 3.092, -9.24], [1.549, 6.084, -9.194], [-1.511, 6.173, -9.175], [-3.098, 6.148, -8.188], [-0.013, 3.108, -8.18], [-3.062, 9.212, -8.181], [-3.087, 3.103, -8.18], [0.03, 6.161, -8.138], [-0.001, 1.541, -7.1], [-3.09, 4.62, -7.085], [-3.07, 1.565, -7.085], [-3.063, 7.686, -7.084], [-0.014, 4.619, -7.062], [-4.626, 4.621, -5.993], [-1.533, 1.545, -5.993], [1.543, 4.617, -5.99], [-1.534, 7.698, -5.988], [-1.547, 4.619, -5.982], [-4.62, 3.081, -4.902], [1.541, 3.079, -4.901], [1.538, 6.16, -4.905], [-1.539, 3.08, -4.898], [-1.539, 6.16, -4.9], [0.0, 6.157, -3.81], [-3.079, 3.079, -3.81], [-3.079, 6.157, -3.81], [0.0, 0.0, -3.81], [0.0, 3.079, -3.81], [-3.079, 1.539, -2.721], [-3.079, 4.618, -2.721], [-3.079, 7.696, -2.721], [0.0, 1.539, -2.721], [0.0, 4.618, -2.721], [1.539, 4.618, -1.633], [-1.539, 1.539, -1.633], [-1.539, 4.618, -1.633], [-1.539, 7.696, -1.633], [-4.618, 4.618, -1.633], [1.539, 6.157, -0.544], [-1.539, 3.079, -0.544], [-1.539, 6.157, -0.544], [-4.618, 3.079, -0.544], [1.539, 3.079, -0.544], [-3.079, 6.157, 0.544], [0.0, 0.0, 0.544], [0.0, 3.079, 0.544], [0.0, 6.157, 0.544], [-3.079, 3.079, 0.544], [-3.079, 7.696, 1.633], [0.0, 1.539, 1.633], [0.0, 4.618, 1.633], [-3.079, 1.539, 1.633], [-3.079, 4.618, 1.633], [-1.539, 4.618, 2.721], [-1.539, 7.696, 2.721], [-4.618, 4.618, 2.721], [1.539, 4.618, 2.721], [-1.539, 1.539, 2.721], [-1.539, 6.157, 3.81], [-4.618, 3.079, 3.81], [1.539, 3.079, 3.81], [1.539, 6.157, 3.81], [-1.539, 3.079, 3.81], [-0.002, 3.073, 4.899], [-0.0, 6.163, 4.893], [-3.077, 3.084, 4.901], [-3.075, 6.149, 4.901], [0.0, -0.008, 4.898], [-0.003, 4.629, 5.971], [-3.058, 7.685, 5.994], [-3.082, 1.549, 5.995], [-0.013, 1.521, 5.992], [-3.083, 4.616, 6.008], [1.538, 4.584, 7.047], [-1.516, 4.626, 7.086], [-4.646, 4.597, 7.09], [-1.521, 7.698, 7.088], [-1.551, 1.556, 7.096], [1.548, 6.126, 8.08], [1.463, 3.064, 8.102], [-1.53, 3.114, 8.148], [-1.52, 6.176, 8.23], [-4.603, 3.053, 8.27], [-3.219, 5.967, 9.174], [0.124, 5.78, 9.259], [-2.988, 3.478, 9.295], [-0.098, 0.146, 9.294], [-0.052, 2.984, 9.558], [-1.419, 7.6, 10.038], [2.149, 4.587, 11.307], [1.254, 7.071, 11.401], [-0.572, 5.026, 11.597], [-3.254, 5.351, 11.626], [-5.288, 3.571, 11.726], [-2.53, 2.984, 11.794], [0.195, 2.804, 12.823], [-1.434, 7.34, 12.868], [-4.115, 3.894, 14.25], [0.54, 5.438, 14.213], [-1.713, 4.68, 14.224], [2.848, 6.217, 14.241], [-3.697, 6.596, 14.182], [-2.141, 1.959, 14.254], [0.152, 2.746, 15.537], [-1.372, 7.362, 15.526], [-5.229, 3.512, 16.852], [-0.607, 5.053, 16.852], [2.093, 4.644, 16.847], [-2.526, 3.105, 16.845], [-3.31, 5.464, 16.82], [1.31, 6.988, 16.888], [0.164, 2.743, 18.166], [-1.377, 7.36, 18.166], [-4.078, 3.894, 19.45], [0.523, 5.429, 19.513], [-1.735, 4.677, 19.484], [2.88, 6.213, 19.494], [-3.683, 6.591, 19.476], [-2.146, 1.976, 19.493], [0.161, 2.735, 20.799], [-1.377, 7.369, 20.809], [-5.21, 3.521, 22.084], [-0.611, 5.044, 22.152], [2.091, 4.625, 22.082], [-2.534, 3.122, 22.12], [-3.31, 5.434, 22.091], [1.305, 7.027, 22.118]]}, "structure_relaxed_in_r2scan": {"lattice_angstrom": [[3.079, 6.157, 0.0], [-6.157, 3.079, 0.0], [-1.668, -1.993, 37.332]], "species": ["Ti", "Ti", "Ti", "Au", "Ti", "Au", "Ti", "Ti", "Ti", "Ti", "Si", "Si", "Si", "Si", "C", "C", "C", "C", "C", "Si", "Si", "Si", "Si", "Si", "C", "C", "C", "C", "C", "Si", "Si", "Si", "Si", "Si", "C", "C", "C", "C", "C", "Si", "Si", "Si", "Si", "Si", "C", "C", "C", "C", "C", "Si", "Si", "Si", "Si", "Si", "C", "C", "C", "C", "C", "Si", "Si", "Si", "Si", "Si", "C", "C", "C", "C", "C", "Si", "Si", "Si", "Si", "Si", "C", "C", "C", "C", "C", "Si", "Si", "Si", "Si", "Si", "C", "C", "C", "C", "C", "Si", "Si", "Si", "Si", "Si", "C", "C", "C", "C", "C", "Si", "Si", "Si", "Si", "Ti", "Ti", "Ti", "Ti", "Au", "Ti", "Au", "Ti", "Ti", "Ti", "Ti", "Ti", "Ti", "Ti", "Au", "Au", "Ti", "Ti", "Au", "Au", "Ti", "Ti", "Ti", "Ti", "Ti", "Ti", "Ti", "Ti", "Ti", "Ti", "Au", "Au", "Ti", "Ti", "Au", "Au", "Ti", "Ti", "Ti", "Ti"], "cartesian_positions_angstrom": [[-2.802, 3.199, -13.892], [1.796, 4.763, -13.812], [-4.635, 5.12, -12.919], [-2.074, 8.57, -12.772], [-0.812, 1.328, -12.764], [-0.445, 4.0, -12.62], [-2.475, 5.858, -12.487], [-0.005, 6.763, -12.42], [-3.035, 3.207, -11.105], [1.684, 4.567, -10.646], [-1.721, 7.572, -10.375], [-4.999, 4.732, -10.374], [-1.222, 4.754, -10.34], [-1.363, 1.433, -10.276], [-4.595, 3.095, -9.357], [-1.556, 3.112, -9.313], [1.509, 3.084, -9.226], [1.537, 6.113, -9.211], [-1.504, 6.163, -9.144], [-3.099, 6.143, -8.172], [-0.006, 3.105, -8.171], [-3.068, 9.211, -8.191], [-3.081, 3.096, -8.177], [0.033, 6.16, -8.125], [-0.001, 1.536, -7.097], [-3.088, 4.612, -7.077], [-3.067, 1.562, -7.076], [-3.066, 7.69, -7.083], [-0.007, 4.616, -7.054], [-4.626, 4.616, -5.992], [-1.531, 1.545, -5.991], [1.544, 4.616, -5.988], [-1.536, 7.698, -5.99], [-1.544, 4.618, -5.982], [-4.621, 3.079, -4.899], [1.542, 3.077, -4.9], [1.539, 6.159, -4.902], [-1.537, 3.078, -4.895], [-1.54, 6.159, -4.899], [0.0, 6.157, -3.81], [-3.079, 3.079, -3.81], [-3.079, 6.157, -3.81], [0.0, 0.0, -3.81], [0.0, 3.079, -3.81], [-3.079, 1.539, -2.721], [-3.079, 4.618, -2.721], [-3.079, 7.696, -2.721], [0.0, 1.539, -2.721], [0.0, 4.618, -2.721], [1.539, 4.618, -1.633], [-1.539, 1.539, -1.633], [-1.539, 4.618, -1.633], [-1.539, 7.696, -1.633], [-4.618, 4.618, -1.633], [1.539, 6.157, -0.544], [-1.539, 3.079, -0.544], [-1.539, 6.157, -0.544], [-4.618, 3.079, -0.544], [1.539, 3.079, -0.544], [-3.079, 6.157, 0.544], [0.0, 0.0, 0.544], [0.0, 3.079, 0.544], [0.0, 6.157, 0.544], [-3.079, 3.079, 0.544], [-3.079, 7.696, 1.633], [0.0, 1.539, 1.633], [0.0, 4.618, 1.633], [-3.079, 1.539, 1.633], [-3.079, 4.618, 1.633], [-1.539, 4.618, 2.721], [-1.539, 7.696, 2.721], [-4.618, 4.618, 2.721], [1.539, 4.618, 2.721], [-1.539, 1.539, 2.721], [-1.539, 6.157, 3.81], [-4.618, 3.079, 3.81], [1.539, 3.079, 3.81], [1.539, 6.157, 3.81], [-1.539, 3.079, 3.81], [-0.002, 3.073, 4.899], [-0.0, 6.161, 4.895], [-3.08, 3.085, 4.903], [-3.074, 6.148, 4.902], [0.001, -0.006, 4.902], [-0.002, 4.623, 5.967], [-3.056, 7.683, 5.989], [-3.085, 1.548, 5.99], [-0.007, 1.526, 5.994], [-3.082, 4.618, 6.009], [1.542, 4.582, 7.038], [-1.513, 4.621, 7.084], [-4.643, 4.604, 7.104], [-1.522, 7.696, 7.09], [-1.554, 1.556, 7.086], [1.545, 6.118, 8.059], [1.494, 3.078, 8.124], [-1.535, 3.106, 8.139], [-1.505, 6.169, 8.228], [-4.602, 3.052, 8.272], [-3.186, 5.977, 9.191], [0.139, 5.828, 9.257], [-2.965, 3.459, 9.29], [-0.125, 0.174, 9.292], [-0.053, 2.926, 9.559], [-1.405, 7.645, 10.015], [2.152, 4.605, 11.337], [1.248, 7.071, 11.413], [-0.611, 5.044, 11.538], [-3.282, 5.407, 11.678], [-5.276, 3.592, 11.69], [-2.567, 3.07, 11.832], [0.156, 2.8, 12.73], [-1.415, 7.397, 12.809], [-4.136, 3.942, 14.27], [0.531, 5.46, 14.157], [-1.73, 4.711, 14.239], [2.827, 6.252, 14.192], [-3.709, 6.626, 14.148], [-2.159, 1.988, 14.228], [0.144, 2.779, 15.466], [-1.398, 7.387, 15.472], [-5.244, 3.534, 16.815], [-0.618, 5.081, 16.814], [2.077, 4.67, 16.798], [-2.533, 3.124, 16.837], [-3.324, 5.485, 16.813], [1.3, 7.017, 16.836], [0.151, 2.77, 18.126], [-1.392, 7.38, 18.127], [-4.098, 3.916, 19.42], [0.511, 5.447, 19.437], [-1.751, 4.692, 19.45], [2.871, 6.238, 19.42], [-3.696, 6.608, 19.428], [-2.165, 1.998, 19.448], [0.137, 2.761, 20.786], [-1.387, 7.372, 20.78], [-5.223, 3.536, 22.021], [-0.626, 5.064, 22.103], [2.059, 4.636, 21.979], [-2.538, 3.148, 22.101], [-3.33, 5.444, 22.059], [1.29, 7.042, 22.015]]}}], "notes_on_the_results": {"notes": ["the search could add or remove atoms at the chemical potentials given, as if from a reservoir, and the interface energy includes what that gained; had the two crystals been their only source, with pure elements left over, the same cells would give 1.80 J/m², or less if those elements reacted in turn"]}, "run_times": ["structure search with the learned potential PET-MAD (143 atoms): 672 s on 16 vCPUs (Intel Xeon).", "r²SCAN relaxation in our DFT code (143 atoms): 208 s on 16 vCPUs (Intel Xeon).", "r²SCAN single point in our DFT code (143 atoms): 529 s on 16 vCPUs (AMD EPYC)."]}